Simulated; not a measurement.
{"formula": "C24H22CuN4O10S2", "space_group": "P-1", "property": "Bader charges", "method": {"name": "r²SCAN+rVV10, with Bader's analysis of the density", "program": "our DFT code", "known_error": "In our tests on over 100 crystals, our DFT code's and VASP's mean charges of an element differed by 0.01 e in the median, and by about 0.3 e at most, in perchlorates, where our DFT code's match a calculation with all the electrons."}, "notes": ["Sites are numbered by element in the order of the structure's list, and are given only where an element's atoms differ by 0.05 e or more.", "A Bader charge is not an oxidation state: in a salt it's usually smaller, and in an alloy it also counts how the atoms share the space.", "Our own script averages the atoms' charges, and gives any maximum of the density on a bond between two like atoms of a non-metal or metalloid to those atoms.", "The remaining notes are on the crystal's structure and ground state.", "r²SCAN binds monovalent Cu in oxides too weakly against divalent Cu and the metal, by about 0.1 eV for each Cu atom in our test against measurement. So it makes Cu₂O unstable against CuO and Cu, though the real one is stable.", "Without a U, the gap in r²SCAN+rVV10 of a compound with moments on an open d shell can be several times too narrow.", "r²SCAN+rVV10 can choose the wrong magnetic order, or give one to a crystal that really has none."], "caution": "The crystal's structure or ground state is in some doubt; see the notes after the results.", "structure": {"cell": {"a": 7.85, "b": 8.399, "c": 10.743, "alpha": 92.94, "beta": 110.35, "gamma": 112.97}, "sites": [["N", "2i", 0.0998, 0.8638, 0.9181], ["N", "2i", 0.313, 0.2377, 0.3993], ["H", "2i", 0.0069, 0.7883, 0.3031], ["H", "2i", 0.0709, 0.3932, 0.3902], ["H", "2i", 0.1568, 0.8924, 0.5546], ["H", "2i", 0.182, 0.6811, 0.194], ["H", "2i", 0.2311, 0.5593, 0.7282], ["H", "2i", 0.2527, 0.2455, 0.8827], ["H", "2i", 0.2686, 0.355, 0.0131], ["H", "2i", 0.2699, 0.3015, 0.4581], ["H", "2i", 0.3523, 0.907, 0.0879], ["H", "2i", 0.4485, 0.712, 0.9728], ["H", "2i", 0.4707, 0.8777, 0.6936], ["Cu", "1a", 0, 0, 0], ["C", "2i", 0.0252, 0.6732, 0.7152], ["C", "2i", 0.0183, 0.2166, 0.2135], ["C", "2i", 0.1471, 0.7854, 0.3649], ["C", "2i", 0.1949, 0.6458, 0.7819], ["C", "2i", 0.1961, 0.1772, 0.2668], ["C", "2i", 0.2295, 0.8408, 0.5052], ["C", "2i", 0.2463, 0.7256, 0.3036], ["C", "2i", 0.2633, 0.839, 0.9822], ["C", "2i", 0.3156, 0.73, 0.9169], ["C", "2i", 0.4075, 0.8343, 0.5846], ["C", "2i", 0.4267, 0.7199, 0.381], ["C", "2i", 0.4917, 0.2264, 0.4759], ["O", "2i", 0.1759, 0.2595, 0.9334], ["O", "2i", 0.2247, 0.0885, 0.1853], ["O", "2i", 0.3072, 0.3955, 0.615], ["O", "2i", 0.3545, 0.1903, 0.7615], ["O", "2i", 0.3868, 0.5062, 0.1783], ["S", "2i", 0.4529, 0.3452, 0.7116]], "relaxed_in": "r²SCAN+rVV10", "starting_structure": "a measured one from the Crystallography Open Database"}, "values": {"mean_charges_e": {"N": -1.34, "H": 0.23, "Cu": 1.24, "C": 0.23, "O": -1.33, "S": 3.4}, "charges_of_unlike_sites_e": {"N1": -1.31, "N2": -1.37, "H1": 0.09, "H2": 0.1, "H3": 0.07, "H4": 0.08, "H5": 0.15, "H6": 0.61, "H7": 0.63, "H8": 0.52, "H9": 0.12, "H10": 0.1, "H11": 0.1, "C1": 0.0, "C2": 0.52, "C3": -0.01, "C4": -0.01, "C5": 1.52, "C6": -0.03, "C7": -0.01, "C8": 0.54, "C9": 0.0, "C10": 0.01, "C11": -0.19, "C12": 0.41, "O1": -1.24, "O2": -1.19, "O3": -1.41, "O4": -1.4, "O5": -1.41}, "mean_basin_volumes_Å3": {"N": 13.0, "H": 4.8, "Cu": 9.4, "C": 9.8, "O": 17.3, "S": 5.1}}, "ground_state": {"method": "r²SCAN+rVV10", "program": "our DFT code", "energy_above_hull_meV_per_atom": 217, "magnetic_order": "ferromagnetic", "kind_of_order_is_decided_in_this_method": false}, "notes_on_the_results": {"notes": ["The remaining notes are on the crystal's structure and ground state.", "Its volume ends 7% smaller than in the measured structure from which it began. The calculation leaves out thermal and zero-point expansion.", "The magnetic order is undecided, since the lowest states are too close to rank with confidence. The spins lie 7.8 Å or more apart and hardly couple, so they would be paramagnetic at all but the lowest temperatures."]}, "run_times": {"this_property": ["Our DFT code, r²SCAN+rVV10 single point with Bader charges (63 atoms, 80 k-points, spin-polarised): 2.7 min on 16 vCPUs (Intel Xeon)."]}}